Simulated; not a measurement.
{"formula": "Ba2YSbO6", "space_group": "Fm-3m", "property": "band gap", "method": {"name": "HSE06, without phonons or spin–orbit coupling, but for the values that name the coupling", "program": "dft"}, "notes": ["The change that spin–orbit coupling makes to the gap is from HSE06 made self-consistent with it."], "structure": {"cell": {"a": 8.434}, "sites": [["Ba", "8c", 0.25, 0.25, 0.25], ["Y", "4a", 0, 0, 0], ["Sb", "4b", 0.5, 0.5, 0.5], ["O", "24e", 0.2639, 0, 0]], "relaxed_in": "r²SCAN", "starting_structure": "a calculated one from the Materials Project"}, "values": {"band_gap_eV": 5.73, "gap_type": "direct", "valence_top_at": "Γ", "conduction_bottom_at": "Γ", "least_direct_gap_eV": 5.73, "band_gap_with_spin_orbit_eV": 5.73, "least_direct_gap_with_spin_orbit_eV": 5.73}, "ground_state": {"method": "r²SCAN", "program": "dft", "energy_above_hull_meV_per_atom": 0, "band_gap_eV": 4.76, "band_gap_with_spin_orbit_eV": 4.76, "magnetic_order": "none"}, "notes_on_the_results": {"on_the_method": {"known_error": "In our tests on crystals other than halides to which it gave 4 to 6 eV, HSE06 missed 14 measured band gaps by 0.4 eV on average, nearly always too narrow, and 28 edges of absorption by as much, either way."}}, "run_times": {"this_property": ["HSE06 single point with band energies (10 atoms, 4×4×4 k-mesh, bands at 1 k-point): 18 s on 16 vCPUs (AMD EPYC).", "HSE06 single point (10 atoms, 3×3×3 k-mesh): 6 s on 16 vCPUs (AMD EPYC).", "HSE06+SOC single point (10 atoms, 3×3×3 k-mesh): 27 s on 16 vCPUs (AMD EPYC).", "Together these used 14 vCPU-minutes."]}}